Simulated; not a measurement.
{"formula": "CaCu3Fe2Sb2O12", "space_group": "Pn-3", "property": "phonon spectrum", "method": {"name": "harmonic phonons by finite displacements in r²SCAN+U", "program": "The DFT code for the forces and phonopy 4.13 for the interpolation, with our own scripts for the force constants and sums", "known_error": "In our tests of r²SCAN on magnetic insulators, mostly with a U, the highest optical frequency at Γ, without any longitudinal shift, was typically 1% from the measured one and at worst 35% (17 crystals), and the entropy, which lacks the spins' part, up to 22% too low (4)."}, "notes": ["The force constants are from frozen waves at 4 distinct wavevectors, on a superlattice that is at least 15 Å across.", "The LO–TO splitting is from Born charges and ε∞ found by perturbation theory with PBEsol+U, on the crystal as relaxed in PBEsol+U, with a U of 7 eV on Cu and 3.5 eV on Fe, so the longitudinal modes and the highest frequency are less sure than the rest.", "The sums over the modes are given whether or not the crystal survives to each temperature, and leave out anharmonicity, thermal expansion and the spins' part.", "The forces are those of its calculated ferrimagnetic order at 0 K.", "An instability between the calculated wavevectors could be missed, as could a weak one to a uniform strain.", "The Debye temperature is that of a Debye spectrum with the same mean frequency, and can lie far from the usual one, which rests on the sound waves.", "The dispersion's lines are in the reciprocal axes of the conventional cell, and run from Γ up to the wave that doubles the primitive cell. A point with * is interpolated, which is least sure for the lowest branches, and can make a real mode imaginary. At ζ = 0 the longitudinal modes have their shift for that direction. Only the lowest and the highest modes are listed, and … stands for the rest.", "The values leave out spin–orbit coupling.", "The remaining notes are on the crystal's structure and ground state.", "r²SCAN binds monovalent Cu in oxides too weakly against divalent Cu and the metal, by about 0.1 eV for each Cu atom in our test against measurement. So it makes Cu₂O unstable against CuO and Cu, though the real one is stable.", "r²SCAN+U can choose the wrong magnetic order, or give one to a crystal that really has none."], "caution": "The crystal's structure or ground state is in some doubt; see the notes after the results.", "values": {"has_imaginary_modes": false, "highest_frequency_cm-1": 706, "optical_frequencies_at_gamma_cm-1": [104, 104, 104, 127, 127, 127, 137, 137, 137, 145, 145, 145, 151, 151, 151, 154, 154, 171, 171, 171, 177, 178, 178, 178, 178, 178, 178, 205, 205, 205, 206, 206, 206, 225, 225, 225, 231, 231, 231, 257, 257, 257, 262, 266, 266, 269, 269, 269, 280, 280, 280, 285, 285, 293, 293, 293, 327, 327, 327, 343, 343, 343, 360, 360, 374, 374, 374, 408, 408, 408, 410, 410, 410, 424, 452, 475, 475, 475, 490, 490, 490, 498, 498, 498, 498, 498, 498, 501, 501, 501, 515, 555, 555, 556, 556, 556, 592, 592, 592, 592, 592, 602, 612, 612, 612, 618, 618, 630, 630, 630, 670, 670, 670, 687, 687, 687, 705], "frequencies_at_zone_boundary_cm-1": {"X": [81, 81, 83, 83, 127, 127, 138, 138, 140, 140, 142, 142, 144, 144, 145, 145, 151, 151, 153, 153, 162, 162, 172, 172, 174, 174, 176, 176, 180, 180, 191, 191, 210, 210, 221, 221, 224, 224, 226, 226, 236, 236, 246, 246, 253, 253, 258, 258, 276, 276, 282, 282, 294, 294, 300, 300, 304, 304, 308, 308, 310, 310, 343, 343, 344, 344, 362, 362, 380, 380, 406, 406, 411, 411, 437, 437, 444, 444, 457, 457, 484, 484, 484, 484, 495, 495, 500, 500, 506, 506, 512, 512, 529, 529, 545, 545, 557, 557, 575, 575, 585, 585, 592, 592, 606, 606, 613, 613, 616, 616, 622, 622, 682, 682, 690, 690, 691, 691, 699, 699], "M": [103, 103, 110, 110, 112, 112, 115, 115, 134, 134, 134, 134, 145, 145, 151, 151, 158, 158, 162, 162, 172, 172, 173, 173, 174, 174, 189, 189, 191, 191, 203, 203, 207, 207, 218, 218, 221, 221, 226, 226, 246, 246, 249, 249, 251, 251, 258, 258, 260, 260, 270, 270, 289, 289, 307, 307, 308, 308, 314, 314, 317, 317, 339, 339, 344, 344, 348, 348, 372, 372, 405, 405, 426, 426, 432, 432, 453, 453, 463, 463, 468, 468, 485, 485, 493, 493, 499, 499, 508, 508, 516, 516, 535, 535, 539, 539, 558, 558, 563, 563, 576, 576, 589, 589, 606, 606, 611, 611, 616, 616, 618, 618, 691, 691, 695, 695, 697, 697, 700, 700], "R": [115, 115, 123, 123, 123, 127, 127, 127, 135, 135, 139, 139, 139, 143, 143, 143, 149, 149, 149, 152, 152, 152, 182, 186, 190, 190, 190, 194, 194, 194, 205, 205, 205, 221, 221, 221, 224, 224, 224, 224, 247, 247, 248, 248, 248, 255, 255, 260, 278, 278, 278, 284, 284, 284, 296, 296, 296, 310, 310, 313, 313, 313, 316, 316, 353, 353, 353, 357, 357, 357, 421, 421, 421, 423, 426, 445, 445, 445, 470, 470, 470, 479, 491, 491, 491, 494, 494, 499, 499, 518, 518, 518, 518, 536, 536, 536, 546, 546, 546, 568, 568, 584, 584, 584, 606, 606, 608, 608, 608, 619, 619, 619, 685, 691, 702, 702, 702, 706, 706, 706]}, "dispersion_cm-1": {"(ζ, 0, 0)": {"ζ = 0": [0, 0, 0, 104, 104, 108, 127, 127, 127, 137, 137, 143, 145, 145, 148, 151, 151, 151, 154, 154, 171, 171, 171, 177, 177, 177, 178, 178, 178, 180, "…", 630, 630, 670, 670, 670, 687, 687, 687, 695, 705], "ζ = 1/4*": [43, 43, 82, 104, 108, 118, 125, 125, 131, 135, 139, 142, 143, 145, 148, 150, "…", 688, 689, 691, 695, 704], "ζ = 1/2": [81, 81, 83, 83, 127, 127, 138, 138, 140, 140, 142, 142, 144, 144, 145, 145, 151, 151, 153, 153, 162, 162, 172, 172, 174, 174, 176, 176, 180, 180, "…", 622, 622, 682, 682, 690, 690, 691, 691, 699, 699]}, "(ζ, ζ, 0)": {"ζ = 0": [0, 0, 0, 104, 104, 108, 127, 127, 127, 137, 137, 143, 145, 145, 148, 151, 151, 151, 154, 154, 171, 171, 171, 177, 177, 177, 178, 178, 178, 180, "…", 630, 630, 670, 670, 670, 687, 687, 687, 695, 705], "ζ = 1/4*": [61, 64, 110, 112, 112, 117, 121, 125, 129, 132, 137, 138, 144, 147, 149, "…", 690, 691, 693, 697, 703], "ζ = 1/2": [103, 103, 110, 110, 112, 112, 115, 115, 134, 134, 134, 134, 145, 145, 151, 151, 158, 158, 162, 162, 172, 172, 173, 173, 174, 174, 189, 189, 191, 191, "…", 618, 618, 691, 691, 695, 695, 697, 697, 700, 700]}, "(ζ, ζ, ζ)": {"ζ = 0": [0, 0, 0, 104, 104, 108, 127, 127, 127, 137, 137, 143, 145, 145, 148, 151, 151, 151, 154, 154, 171, 171, 171, 177, 177, 177, 178, 178, 178, 180, "…", 630, 630, 670, 670, 670, 687, 687, 687, 695, 705], "ζ = 1/4*": [76, 76, 116, 116, 116, 121, 121, 125, 132, 137, 137, 142, 142, 143, 151, 154, 155, 155, 159, 159, 165, 165, 169, "…", 690, 691, 691, 695, 695, 699, 704], "ζ = 1/2": [115, 115, 123, 123, 123, 127, 127, 127, 135, 135, 139, 139, 139, 143, 143, 143, 149, 149, 149, 152, 152, 152, 182, 186, 190, 190, 190, 194, 194, 194, 205, 205, 205, 221, 221, 221, 224, "…", 619, 619, 619, 685, 691, 702, 702, 702, 706, 706, 706]}}, "density_of_states": {"bin_width_cm-1": 40, "percent_of_modes": [0, 1, 4, 11, 11, 8, 8, 8, 5, 2, 5, 4, 9, 5, 5, 7, 0, 6]}, "mean_frequency_cm-1": 358, "mean_frequency_by_element_cm-1": {"Ca": 176, "Cu": 215, "Fe": 246, "Sb": 241, "O": 447}, "debye_temperature_of_the_mean_frequency_K": 687, "widest_gap_cm-1": 40, "branch_groups": [{"branches": 70, "range_cm-1": [0, 397], "kinetic_energy_percent": {"O": 36, "Cu": 24, "Fe": 16, "Sb": 15}}, {"branches": 42, "range_cm-1": [404, 630], "kinetic_energy_percent": {"O": 93}}, {"branches": 8, "range_cm-1": [670, 706], "kinetic_energy_percent": {"O": 95}}], "zero_point_energy_meV_per_atom": 66.6, "vibrational_free_energy_meV_per_atom": {"50 K": 67, "100 K": 65, "200 K": 58, "298 K": 42, "600 K": -41, "1000 K": -206}, "vibrational_entropy_J_per_K_mol_atoms": {"50 K": 0.7, "100 K": 3.8, "200 K": 11.5, "298 K": 18.3, "600 K": 33.4, "1000 K": 45.5}, "isochoric_heat_capacity_J_per_K_mol_atoms": {"50 K": 2.1, "100 K": 7.4, "200 K": 15.0, "298 K": 19.1, "600 K": 23.2, "1000 K": 24.3}, "isochoric_specific_heat_at_298_K_J_per_g_K": 0.491, "mean_on_site_force_constant_N_per_m": {"Ca": 85, "Cu": 215, "Fe": 226, "Sb": 558, "O": 214}, "rms_displacement_along_one_axis_at_298_K_Å": {"Ca": 0.09, "Cu": 0.067, "Fe": 0.061, "Sb": 0.05, "O": 0.074}, "rms_displacement_along_one_axis_at_0_K_Å": {"Ca": 0.052, "Cu": 0.039, "Fe": 0.038, "Sb": 0.028, "O": 0.054}}, "structure": {"origin_choice": 2, "cell": {"a": 7.506}, "sites": [["Ca", "2a", 0.25, 0.25, 0.25], ["Cu", "6d", 0.25, 0.75, 0.75], ["Fe", "4b", 0, 0, 0], ["Sb", "4c", 0.5, 0.5, 0.5], ["O", "24h", 0.0554, 0.5753, 0.7524]], "relaxed_in": "r²SCAN+U (U = 2.5 eV on Fe)", "starting_structure": "a calculated one from the Materials Project"}, "ground_state": {"method": "r²SCAN+U", "program": "dft", "energy_above_hull_meV_per_atom": 21, "magnetic_order": "ferrimagnetic"}, "notes_on_the_results": {"notes": ["The optical frequencies at Γ are without the shift of the longitudinal modes, which takes none above the highest.", "The zone's boundary is listed only where a wave doubles the cell. The softest mode there has 37% of its kinetic energy on Sb, 24% on O, 22% on Cu and 14% on Fe, and moves the atoms mostly across the wavevector.", "The remaining notes are on the crystal's structure and ground state.", "The crystal has moments on Cu, which has no U, and in our tests on such compounds the gap in r²SCAN+U was typically a third of HSE06's."]}, "run_times": {"this_property": ["r²SCAN+U single point, 52 runs (spin-polarised): from 24 s (40 atoms, 4×4×4 k-mesh) to 5.1 min (80 atoms, 32 k-points) on 16 vCPUs (AMD EPYC), summing to 2.6 h.", "PBEsol+U single point, 2 runs (40 atoms, 3×3×3 k-mesh, spin-polarised): 20 to 27 s each on 4 vCPUs (AMD EPYC).", "PBEsol+U single point (40 atoms, 5×5×5 k-mesh, spin-polarised): 17 s on 16 vCPUs (AMD EPYC).", "PBEsol+U search for the lowest filling of the orbitals (40 atoms, 2×2×2 k-mesh, spin-polarised, light settings): 2.0 min on 4 vCPUs (AMD EPYC).", "PBEsol+U relaxation (40 atoms, 3×3×3 k-mesh, spin-polarised, 5 steps): 9 s on 16 vCPUs (AMD EPYC).", "PBEsol+U single point with band energies, 2 runs (40 atoms, 5×5×5 k-mesh, spin-polarised): 11 s (bands at 2 k-points) and 26 s (bands at 16 k-points) on 16 vCPUs (AMD EPYC).", "PBEsol+U DFPT permittivity and Born charges with their ground state (40 atoms, 32 k-points, further k-points of its own for the field's response, spin-polarised): 55 s on 16 vCPUs (AMD EPYC).", "phonopy, phonon spectrum and thermal properties from given force constants (40 atoms): 7 s on 4 vCPUs (Intel Xeon).", "phonopy, phonon density of states from given force constants (40 atoms): 2 s on 4 vCPUs (Intel Xeon).", "phonopy, phonon dispersion from given force constants (40 atoms): 2 s on 4 vCPUs (Intel Xeon).", "Together these used 43 vCPU-hours."]}}